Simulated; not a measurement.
{"material": "4 layers of GaSe, stacked as AbbA CaaC BccB CbbC", "series": ["4 layers of GaSe: the stacking changes"], "method": "Plane-wave PAW DFT in VASP, with static nuclei and a dipole correction, for a free-standing stack. It's relaxed in r²SCAN+rVV10 at 480 eV and 12×12 k-points, and again in each of rev-vdW-DF2, optB86b-vdW and LDA, on that method's own lattice. The lattice is the lone layer's. HSE06-D3(BJ) gives single points on the r²SCAN+rVV10 structures, at 350 eV and 6×6 k-points. Levels are generalised Kohn–Sham ones, on the mesh and the lines of symmetry, or for HSE06 on its mesh and at the main method's edges and valleys. Spin–orbit coupling is left out unless it's named, and starts with spin were tried in r²SCAN+rVV10. Each layer's type of structure is assumed, and it may never have been made in that form. The stacking is chosen, and keeps its threefold symmetry. It needn't be the lowest. The FFT grids are set by hand, so that compared runs share them, and VASP warns wherever one is under its accurate size.", "definitions": "A stacking's letters are its planes' sites from the bottom, with capitals for the anions and a space between layers. Two layers are parallel if the sites run the same way from the first plane of each to its second. The binding energy is against the layers alone on the same lattice, per area of one interface, and a spacing is between the facing planes of atoms. The potential's step is the electrostatic potential in the vacuum above less that below, and so is positive where the dipole points up. An electron's vacuum level is that much higher below than above. The polarisation is the dipole per area, which is ε₀ times the step. The moved electrons are those that cross the middle of a gap as the layers are put together.", "known_errors": ["Against measurements, r²SCAN+rVV10's mean absolute error, as a share of their mean, is 16% for the steps of BN's and four dichalcogenides' parallel stacks of 2 to 6 layers (chiefly Wang et al., arXiv:2108.07659, and Cao et al., arXiv:2407.20303; 14 values, mostly too low; 18% in changes between like cases, with 13 of 16 the right way; mark met); 0.3% for hexagonal layers' lattice constants, against their bulk crystals' (11 values, mostly too high; 2.2% in changes between like cases, with 53 of 53 the right way; mark met); 1.6% for the distances between layers' middles, against their bulk crystals' (13 values, mostly too high; 3.4% in changes between like cases, with 67 of 67 the right way; mark met). The marks are our own, and were set beforehand.", "r²SCAN+rVV10's steps are 10% off measured ones in bilayers and 20% in thicker stacks, for BN and dichalcogenides. It puts MoS₂'s above those of WS₂, MoSe₂ and WSe₂, where the one study of all four puts it lowest.", "The LDA has no long-range dispersion. Its binding energies in an early sample of bilayers differ from r²SCAN+rVV10's by 34% (144 cases, mostly below, and 50% at worst).", "Band edges and gaps weren't checked against measurements. These methods' gaps, HSE06's included, are usually under a free layer's quasiparticle gap."], "layers": [{"layer": "GaSe", "structure": "of GaSe's type", "r²SCAN+rVV10": {"own_lattice_constant_A": 3.751, "strain_percent": 0.0, "size_of_its_own_step_V": 0.0}}], "each_layer_against_the_one_below": ["parallel", "parallel", "antiparallel"], "lattice_constant_A": {"r²SCAN+rVV10": 3.751, "rev-vdW-DF2": 3.783, "optB86b-vdW": 3.773, "LDA": 3.706}, "binding_energy_meV_per_A2": {"r²SCAN+rVV10": 15.02, "LDA": 8.85}, "spacings_from_the_bottom_A": {"r²SCAN+rVV10": [3.303, 3.299, 3.331], "rev-vdW-DF2": [3.212, 3.209, 3.261], "optB86b-vdW": [3.211, 3.207, 3.243], "LDA": [3.097, 3.096, 3.145]}, "potential's_step_mV": {"r²SCAN+rVV10": 35.3, "rev-vdW-DF2": 48.1, "optB86b-vdW": 47.1, "LDA": 59.8, "HSE06-D3(BJ)": 31.0}, "methods_agree_on_its_sign": "yes", "polarisation_pC_per_m": {"r²SCAN+rVV10": 0.313, "rev-vdW-DF2": 0.426, "optB86b-vdW": 0.417, "LDA": 0.529, "HSE06-D3(BJ)": 0.274}, "rise_of_the_mean_potential_at_the_atoms_from_each_layer_to_the_next_mV": {"r²SCAN+rVV10": [25.4, 18.1, -7.9], "rev-vdW-DF2": [36.7, 24.2, -12.8], "rev-vdW-DF2 with spin–orbit coupling": [36.8, 24.2, -12.9], "optB86b-vdW": [35.7, 24.3, -12.2], "LDA": [41.2, 31.0, -11.5], "HSE06": [24.0, 15.6, -8.7]}, "electrons_moved_up_across_each_gap_1e12_per_cm2": {"r²SCAN+rVV10": [-0.7, -0.64, 0.06]}, "gap_eV": {"r²SCAN+rVV10": 1.713, "rev-vdW-DF2": 1.031, "rev-vdW-DF2 with spin–orbit coupling": 1.012, "optB86b-vdW": 1.115, "LDA": 1.2, "HSE06": 2.126}, "valence_and_conduction_edges_against_the_vacuum_above_eV": {"r²SCAN+rVV10": [-5.48, -3.767], "rev-vdW-DF2": [-5.415, -4.384], "rev-vdW-DF2 with spin–orbit coupling": [-5.391, -4.379], "optB86b-vdW": [-5.382, -4.266], "LDA": [-5.311, -4.111], "HSE06": [-5.717, -3.591]}, "their_places": {"r²SCAN+rVV10": ["0.07 of the way from Γ to K, with 16%, 38%, 34% and 12% on the layers from the bottom", "Γ, with 17%, 30%, 32% and 20% on the layers from the bottom"], "rev-vdW-DF2 with spin–orbit coupling": ["0.11 of the way from Γ to K, with 18%, 38%, 32% and 12% on the layers from the bottom", "Γ, with 20%, 28%, 30% and 22% on the layers from the bottom"], "HSE06": ["0.08 of the way from Γ to M, with 15%, 38%, 34% and 12% on the layers from the bottom", "Γ, with 17%, 30%, 32% and 20% on the layers from the bottom"]}, "r²SCAN+rVV10_structure": {"cell_A": [[3.2484, -1.8754, 0.0], [3.2484, 1.8754, 0.0], [0.0, 0.0, 43.0]], "fractional_positions": {"Se": "0.0000 0.0000 0.1634; 0.0000 0.0000 0.2740; 0.6667 0.6667 0.3509; 0.6667 0.6667 0.4615; 0.3333 0.3333 0.5382; 0.3333 0.3333 0.6488; 0.6667 0.6667 0.7263; 0.6667 0.6667 0.8369", "Ga": "0.3333 0.3333 0.1904; 0.3333 0.3333 0.2470; 0.0000 0.0000 0.3779; 0.0000 0.0000 0.4345; 0.6667 0.6667 0.5652; 0.6667 0.6667 0.6218; 0.3333 0.3333 0.7533; 0.3333 0.3333 0.8099"}}, "run_times": ["r²SCAN+rVV10 relaxation in VASP, 2 runs (4 atoms): 342 to 407 s each on 8 vCPUs (AMD EPYC).", "r²SCAN+rVV10 relaxation in VASP (16 atoms): 2,915 s on 32 vCPUs (AMD EPYC).", "r²SCAN+rVV10 relaxation in VASP (4 atoms): 218 s on 16 vCPUs (AMD EPYC).", "r²SCAN+rVV10 single point and bands in VASP (16 atoms): 861 s on 32 vCPUs (AMD EPYC).", "rev-vdW-DF2 relaxation in VASP, 2 runs (4 atoms): 113 to 240 s each on 8 vCPUs (Intel Xeon).", "rev-vdW-DF2 relaxation in VASP (16 atoms): 1,283 s on 16 vCPUs (AMD EPYC).", "rev-vdW-DF2 single point and bands in VASP (16 atoms): 266 s on 32 vCPUs (AMD EPYC).", "rev-vdW-DF2 single point and bands with spin–orbit coupling in VASP (16 atoms): 2,827 s on 32 vCPUs (AMD EPYC).", "optB86b-vdW relaxation in VASP, 2 runs (4 atoms): 100 to 213 s each on 8 vCPUs (AMD EPYC, Intel Xeon).", "optB86b-vdW relaxation in VASP (16 atoms): 1,118 s on 16 vCPUs (AMD EPYC).", "optB86b-vdW single point and bands in VASP (16 atoms): 450 s on 32 vCPUs (AMD EPYC).", "LDA relaxation in VASP, 2 runs (4 atoms): 64 to 106 s each on 8 vCPUs (AMD EPYC, Intel Xeon).", "LDA relaxation in VASP (16 atoms): 411 s on 16 vCPUs (AMD EPYC).", "LDA single point and bands in VASP (16 atoms): 409 s on 32 vCPUs (Intel Xeon).", "r²SCAN+rVV10 single points with spin in VASP (16 atoms): 2,727 s on 32 vCPUs (AMD EPYC).", "r²SCAN+rVV10 single points of the layers, together and alone, in VASP (16 atoms): 836 s on 32 vCPUs (Intel Xeon).", "HSE06-D3(BJ) single point in VASP (16 atoms): 2,047 s on 32 vCPUs (AMD EPYC)."]}